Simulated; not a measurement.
{"formula": "Co2Ge", "space_group": "P4/nmm", "property": "plasma frequency and Fermi velocity", "method": {"name": "r²SCAN", "program": "The DFT code and BoltzTraP2 26.3.1", "known_error": "In our tests on 28 metals, its plasma frequencies missed the measured ones by 13% in the median and were mostly too high, most of all in the magnets Fe and FeSn, at 1.7 and 2.6 times the measured."}, "notes": ["BoltzTraP2 interpolated the bands from 252 irreducible k-points. The sums over the Fermi surface are at 300 K, without spin–orbit coupling. The plasma frequency is Drude's, unscreened. All electrons are taken to have one mean free path λ, which isn't calculated. Correlations that make electrons heavier are left out.", "These are the figures of the magnetic order that is given, and can change much with that order.", "The remaining notes are on the crystal's structure and ground state.", "r²SCAN puts the magnetic metals Cr, Fe and Co too low in energy beside many of their compounds, so one that has been made can seem unstable, most of all where that element is among its competing phases.", "r²SCAN can give a metal moments that are too large, or that the real one lacks, and can choose the wrong order."], "caution": "The crystal's structure or ground state is in some doubt; see the notes after the results.", "structure": {"origin_choice": 2, "cell": {"a": 3.532, "c": 5.891}, "sites": [["Co", "2a", 0.75, 0.25, 0], ["Co", "2c", 0.25, 0.25, 0.3208], ["Ge", "2c", 0.25, 0.25, 0.7197]], "relaxed_in": "r²SCAN", "starting_structure": "a calculated one from the Alexandria database"}, "values": {"plasma_frequency_eV": 4.47, "rms_fermi_velocity_1e5_m_per_s": 3.66, "resistivity_times_mean_free_path_1e-16_ohm_m2": 11.5, "lowest_plasma_frequency_eV": 3.83, "highest_plasma_frequency_eV": 4.75, "resistivity_times_mean_free_path_along_best_axis_1e-16_ohm_m2": 10.0, "resistivity_times_mean_free_path_along_worst_axis_1e-16_ohm_m2": 16.1, "spin_polarisation_of_current_percent": 69}, "ground_state": {"method": "r²SCAN", "program": "dft", "energy_above_hull_meV_per_atom": 145, "magnetic_order": "ferromagnetic"}, "notes_on_the_results": {"notes": ["The plasma frequency is 4.75 eV in the ab plane and 3.83 along c, with a root mean square of 4.47.", "The resistivity times λ is 10.0 × 10⁻¹⁶ Ω m² in the ab plane and 16.1 along c, with a harmonic mean of 11.5.", "The mean plasma frequency is 4.10 eV for the majority spin and 1.77 eV for the minority spin, which add in squares. In these sums the two spins have 0.24 and 0.46 states per eV and atom, with root-mean-square velocities of 5.77 and 1.78 × 10⁵ m/s. With one relaxation time, the current's spin polarisation is 69%, in favour of the majority spin.", "The remaining notes are on the crystal's structure and ground state.", "Another structure of this formula, one from the Materials Project in space group Pnma, lies 63 meV per atom below the crystal."]}, "run_times": {"this_property": ["r²SCAN single point with band energies (6 atoms, 1,200 k-points, bands at 105 k-points, spin-polarised): 31 s on 4 vCPUs (AMD EPYC).", "r²SCAN single point with band energies, 2 runs (6 atoms, 1,200 k-points, spin-polarised): 9 s (bands at 252 k-points) and 17 s (bands at 320 k-points) on 16 vCPUs (AMD EPYC).", "BoltzTraP2, band interpolation and Boltzmann transport, 2 runs (6 atoms, 11 bands): 31 s (252 irreducible k-points) and 33 s (105 irreducible k-points) on 4 vCPUs (Intel Xeon).", "Together these used 13 vCPU-minutes."]}}